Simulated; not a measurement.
{"material": "I-4 Ni₃P(110) on Im-3m W(110)", "family": "joints between two conductors", "design": {"substrate": "W", "film": "Ni3P", "fit": 1}, "method": "One abrupt interface between two stoichiometric slabs in vacuum, at 0 K, with the film strained to the substrate. Indices are on the axes of each space group's standard setting. Each crystal was relaxed beforehand in r²SCAN+rVV10 in VASP. The learned potential PET-MAD ranked its faces and endings, and with D3 chose the arrangement, and but for magnetic metals and some other magnets set the film's thinning and inner displacements and each slab's far face, which DFT holds as they are. r²SCAN+rVV10 in our DFT code (PAW, 480 eV, dipole correction) relaxed up to 6 Å on each side of the interface, and the same atoms of each slab alone, for up to three pairs of endings. The values are those of the pair with the highest work of separation less the cost of its two cuts, which is the potential's less what the bare slabs gain in DFT.", "check_against_measurements": {"summary": "The works were compared with published values for 30 pairs. The 6 pairs of solid elements, whose values rest on estimated surface energies, were 0.27 J/m² off (root mean square), but the 24 of a metal on a carbide, nitride or boride, mostly measured as liquid drops and then raised by 28% (the median by which the solid metals' calculated surface energies exceed their liquids' measured surface tensions), were 1.3 J/m² too high on average, and their differences hardly beat predicting none (1.15 against 1.26 J/m²). The work functions of 41 faces, nearly all of elements, were 0.31 eV off, and 0.11 eV too low on average. Works between other compounds, and the distance, are unchecked. About a fifth of the library was added after this comparison: most of its magnets, ordered alloys and semimetals, every crystal of over 24 atoms, and those with Pr, Nd or a noble gas.", "properties": {"work of separation": {"bar": "missed, with an error in a change of 1.18 J/m², against a bar of 0.45 and 1.44 for predicting no change", "least_change_taken_as_resolved": "1.45 J/m²"}, "contact potential": {"bar": "missed, with an error in a change of 0.41 eV, against a bar of 0.30 and 0.82 for predicting no change", "least_change_taken_as_resolved": "0.45 eV"}}}, "warnings": ["Nothing tests how far the two crystals would react in time, or whether this interface could be grown. Other faces, endings or oxygen contents can give very different values."], "substrate": {"formula": "W", "space_group": "Im-3m", "lattice_lengths_A": [3.159, 3.159, 3.159], "face": "(110)", "cells_in_the_ending": 1, "outer_planes_before_relaxing": "W, W at 2.2 Å", "bare_work_function_eV": 4.99}, "film": {"formula": "Ni3P", "space_group": "I-4", "lattice_lengths_A": [8.844, 8.844, 4.317], "face": "(110)", "cells_in_the_ending": 1, "outer_planes_before_relaxing": "Ni₂, NiP at 0.4 Å, P at 1.0 Å, Ni at 1.3 Å", "on_the_relaxed_bare_face": "each element's outermost atom lies at a depth of 0.0 Å for Ni and 0.1 Å for P", "note": "The lattice lengths are the unstrained crystal's, and the bare levels the strained film's.", "bare_work_function_eV": 4.89}, "fit": "2 cells of Ni₃P(110) on 8 of W(110), with [001] along [1-10], in 56.4 Å² and 112 atoms; the film is strained by +3.5% and +1.0% in the plane and −1.9% along its normal", "values": {"work_of_separation_J_per_m2": 4.26, "shortest_distance_across_A": 2.37, "contact_potential_eV": -0.1}, "standard_errors": {}, "definitions": {"work_of_separation_J_per_m2": "The energy to part the interface into two relaxed slabs, with the film still strained.", "shortest_distance_across_A": "The shortest distance between an atom of the substrate and one of the film.", "contact_potential_eV": "The film's work function less the substrate's, on the bare faces that join."}, "search": ["the learned potential PET-MAD, with D3's dispersion, relaxed 32 placings, and has a work of separation of 4.52 J/m² for this one", "Ni₃P ends, before relaxing and in one cell of its face, in Ni₂, NiP at 0.4 Å, P at 1.0 Å, Ni at 1.3 Å"], "other_endings": [], "bonding": "shortest distance across 2.37 Å (Ni–W, the film's atom first); contacts within 1.17 times their covalent radii and 0.7 Å of both atoms' shortest: Ni–W 35.4 per nm² at 2.37–3.06 Å, P–W 12.4 per nm² at 2.50–2.83 Å", "structure": {"cell_A": [[-3.648, 2.579, 0.0], [-7.295, -10.317, 0.0], [0.0, 0.0, 38.4]], "symbols": "W W W W W W W W W W W W W W W W W W W W W W W W W W W W W W W W W W W W W W W W W W W W W W W W Ni Ni P Ni P Ni Ni Ni Ni Ni Ni P Ni P Ni Ni Ni Ni P Ni P Ni Ni Ni Ni Ni Ni P Ni P Ni Ni Ni Ni P Ni P Ni Ni Ni Ni Ni Ni P Ni P Ni Ni Ni Ni P Ni P Ni Ni Ni Ni Ni Ni P Ni P Ni Ni", "substrate_atoms": 48, "positions_from_the_learned_potential_A": [[-7.29, -6.45, 7.41], [-8.21, -7.74, 9.56], [-7.3, -6.45, 11.79], [-8.22, -7.74, 14.05], [-7.3, -6.44, 16.28], [-8.25, -7.66, 18.47], [-4.56, -6.45, 7.41], [-9.12, -5.16, 9.56], [-4.56, -6.45, 11.79], [-5.49, -7.75, 14.04], [-8.21, -3.89, 16.23], [-5.47, -7.71, 18.61], [-5.47, -3.87, 7.41], [-6.38, -5.16, 9.56], [-5.47, -3.87, 11.79], [-6.39, -5.17, 14.01], [-5.45, -3.88, 16.17], [-6.3, -5.06, 18.35], [-2.73, -3.87, 7.41], [-7.29, -2.58, 9.56], [-2.74, -3.87, 11.79], [-7.29, -2.59, 13.99], [-6.37, -1.31, 16.18], [-7.25, -2.61, 18.37], [-3.65, -1.29, 7.41], [-4.56, -2.58, 9.56], [-3.65, -1.29, 11.79], [-4.55, -2.57, 14.0], [-3.63, -1.28, 16.25], [-4.53, -2.63, 18.37], [-0.91, -1.29, 7.41], [-5.47, 0.0, 9.56], [-0.91, -1.29, 11.79], [-5.46, 0.01, 14.01], [-0.91, -1.28, 16.3], [-5.52, -0.09, 18.35], [-9.12, -9.02, 7.41], [-2.73, 0.0, 9.56], [-1.82, 1.29, 11.79], [-2.73, 0.01, 14.05], [-1.85, 1.3, 16.34], [-2.77, -0.02, 18.66], [-6.38, -9.02, 7.41], [-10.94, -7.74, 9.56], [-6.38, -9.03, 11.79], [-7.3, -10.31, 14.06], [-6.41, -9.01, 16.33], [-0.08, -0.01, 18.56], [-1.07, 0.49, 30.99], [-3.31, -0.9, 30.94], [-3.22, 1.24, 30.84], [-3.72, -3.45, 30.75], [-5.25, -1.71, 30.47], [-1.5, -2.09, 30.03], [-3.55, 2.48, 29.0], [-2.42, 0.15, 28.91], [-3.87, -1.82, 28.64], [-6.38, -1.53, 28.52], [-4.91, 0.67, 27.61], [-2.78, 1.5, 27.29], [-0.76, 0.53, 26.75], [-5.03, -1.35, 26.77], [-2.98, -0.56, 26.45], [-3.59, -3.1, 26.38], [-2.99, 1.62, 25.09], [-5.19, 0.2, 25.08], [-1.47, -0.19, 24.74], [-5.49, -2.27, 24.68], [-3.41, -3.23, 24.15], [-3.34, -0.97, 23.91], [-1.72, 1.16, 23.03], [-4.25, 1.4, 22.92], [-5.62, -0.52, 22.57], [-4.55, -2.78, 22.4], [-3.1, -0.62, 21.56], [-1.01, 0.14, 21.2], [-2.49, 1.73, 20.68], [-3.33, -2.52, 20.57], [-4.78, 0.73, 20.48], [-5.73, -1.8, 20.5], [-6.54, -3.38, 30.99], [-8.78, -4.77, 30.94], [-5.04, -5.2, 30.84], [-9.19, -7.32, 30.75], [-7.07, -8.15, 30.47], [-6.97, -5.96, 30.03], [-5.38, -3.97, 29.0], [-7.89, -3.72, 28.91], [-9.34, -5.69, 28.64], [-8.2, -7.98, 28.52], [-6.73, -5.78, 27.61], [-4.61, -4.94, 27.29], [-6.23, -3.34, 26.75], [-6.85, -7.8, 26.77], [-8.45, -4.43, 26.45], [-9.06, -6.97, 26.38], [-4.76, -4.84, 25.01], [-6.97, -6.18, 25.08], [-6.91, -4.02, 24.6], [-7.26, -8.67, 24.76], [-8.84, -7.09, 24.24], [-8.79, -4.84, 23.88], [-7.2, -2.65, 22.77], [-6.12, -4.94, 22.73], [-7.43, -7.04, 22.64], [-10.09, -6.86, 22.55], [-5.04, -7.11, 21.5], [-6.85, -3.71, 20.74], [-4.72, -4.42, 20.57], [-8.82, -6.63, 20.78], [-6.84, -5.96, 20.47], [-7.23, -8.41, 20.57]], "relaxed_positions_A": [[-7.29, -6.45, 7.41], [-8.21, -7.74, 9.56], [-7.3, -6.45, 11.79], [-8.22, -7.74, 14.05], [-7.31, -6.44, 16.27], [-8.26, -7.67, 18.47], [-4.56, -6.45, 7.41], [-9.12, -5.16, 9.56], [-4.56, -6.45, 11.79], [-5.49, -7.75, 14.04], [-8.22, -3.88, 16.23], [-5.49, -7.71, 18.58], [-5.47, -3.87, 7.41], [-6.38, -5.16, 9.56], [-5.47, -3.87, 11.79], [-6.39, -5.17, 14.01], [-5.46, -3.87, 16.19], [-6.31, -5.07, 18.37], [-2.73, -3.87, 7.41], [-7.29, -2.58, 9.56], [-2.74, -3.87, 11.79], [-7.3, -2.59, 14.0], [-6.38, -1.31, 16.19], [-7.26, -2.61, 18.41], [-3.65, -1.29, 7.41], [-4.56, -2.58, 9.56], [-3.65, -1.29, 11.79], [-4.55, -2.58, 14.01], [-3.64, -1.28, 16.24], [-4.54, -2.63, 18.4], [-0.91, -1.29, 7.41], [-5.47, 0.0, 9.56], [-0.91, -1.29, 11.79], [-5.47, 0.01, 14.01], [-0.92, -1.28, 16.3], [-5.53, -0.1, 18.38], [-9.12, -9.02, 7.41], [-2.73, 0.0, 9.56], [-1.82, 1.29, 11.79], [-2.74, 0.01, 14.04], [-1.86, 1.29, 16.32], [-2.78, -0.0, 18.61], [-6.38, -9.02, 7.41], [-10.94, -7.74, 9.56], [-6.38, -9.03, 11.79], [-7.31, -10.31, 14.05], [-6.42, -9.01, 16.32], [-0.09, -0.01, 18.56], [-1.03, 0.5, 31.02], [-3.27, -0.89, 30.98], [-3.19, 1.25, 30.87], [-3.68, -3.44, 30.78], [-5.21, -1.7, 30.5], [-1.47, -2.08, 30.06], [-3.52, 2.49, 29.03], [-2.39, 0.16, 28.95], [-3.84, -1.81, 28.68], [-6.35, -1.52, 28.55], [-4.87, 0.68, 27.65], [-2.75, 1.51, 27.33], [-0.72, 0.54, 26.79], [-4.99, -1.34, 26.8], [-2.95, -0.55, 26.48], [-3.55, -3.09, 26.41], [-2.95, 1.63, 25.13], [-5.16, 0.19, 25.11], [-1.43, -0.2, 24.78], [-5.47, -2.26, 24.7], [-3.4, -3.21, 24.18], [-3.31, -0.95, 23.94], [-1.7, 1.15, 23.06], [-4.21, 1.4, 22.96], [-5.62, -0.5, 22.59], [-4.52, -2.76, 22.42], [-3.06, -0.62, 21.57], [-0.95, 0.14, 21.25], [-2.45, 1.7, 20.68], [-3.32, -2.52, 20.58], [-4.75, 0.74, 20.5], [-5.73, -1.79, 20.54], [-6.5, -3.37, 31.02], [-8.75, -4.76, 30.98], [-5.01, -5.2, 30.87], [-9.15, -7.31, 30.78], [-7.04, -8.14, 30.5], [-6.94, -5.95, 30.06], [-5.34, -3.96, 29.03], [-7.86, -3.71, 28.95], [-9.31, -5.68, 28.68], [-8.17, -7.97, 28.55], [-6.7, -5.77, 27.65], [-4.57, -4.94, 27.33], [-6.19, -3.33, 26.79], [-6.82, -7.79, 26.8], [-8.42, -4.42, 26.48], [-9.02, -6.96, 26.41], [-4.73, -4.84, 25.03], [-6.95, -6.2, 25.1], [-6.88, -4.02, 24.64], [-7.22, -8.68, 24.77], [-8.82, -7.07, 24.25], [-8.76, -4.82, 23.9], [-7.16, -2.67, 22.79], [-6.1, -4.96, 22.78], [-7.41, -7.06, 22.65], [-10.04, -6.85, 22.52], [-5.01, -7.14, 21.53], [-6.86, -3.7, 20.71], [-4.73, -4.41, 20.6], [-8.79, -6.63, 20.73], [-6.79, -5.95, 20.53], [-7.21, -8.41, 20.55]], "largest_force_eV_per_A": 0.02}, "run_times": ["structure search with the learned potential PET-MAD and D3 (112 atoms): 103 s on 16 vCPUs (AMD EPYC).", "r²SCAN+rVV10 relaxation of a slab in our DFT code, 3 runs (48 to 112 atoms): 47 to 292 s each on 16 vCPUs (AMD EPYC, Intel Xeon).", "r²SCAN+rVV10 single point of a slab in our DFT code, 3 runs (48 to 112 atoms): 89 to 319 s each on 16 vCPUs (AMD EPYC)."]}